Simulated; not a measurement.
{"formula": "Cd2OS", "space_group": "I-42d", "property": "Seebeck coefficient against doping and temperature", "of": {"carriers": "electrons"}, "method": {"name": "Boltzmann equation at a constant relaxation time, on r²SCAN's bands with spin–orbit coupling", "program": "The DFT code and BoltzTraP2 26.3.1", "known_error": "In our tests on 18 doped crystals with gaps under 1 eV in r²SCAN, it missed 76 measured coefficients by 24 μV/K in the median, and nine in ten by under 100."}, "notes": ["BoltzTraP2 interpolated the bands from 123 k-points that symmetry leaves distinct, and misses further points near the edges by about 1 meV.", "Each mass is that of one parabolic band with as many electrons and the same conductivity or Seebeck coefficient. Those are of the electrons alone, and count the undoped crystal's own among them.", "The values without an axis are for grains of all orientations side by side.", "While one sign of carrier conducts, the coefficient depends on how the relaxation time changes with energy, and not on its length. The second set of values has scattering in proportion to the density of states, which in doped crystals missed measurements by more, nearly always falling short, and sometimes had the wrong sign.", "The highest power factor is sought among the dopings of 10¹⁷ to 10²¹ per cm³ that give the coefficient the carriers' own sign, and leave the Fermi level within 0.5 eV of the gap.", "Doping only moves the Fermi level in the static crystal's bands, which is crude at 10²¹ per cm³. Phonon drag and polarons are left out, and whether the crystal can be so doped or so heated isn't calculated.", "The remaining notes are on the crystal's structure and ground state.", "The gap of an oxide of Zn, Cd, In or tetravalent Sn in r²SCAN is often half the real one."], "caution": "Some of these results are doubtful; see the notes after them.", "structure": {"cell": {"a": 5.477, "c": 10.806}, "sites": [["Cd", "8d", 0.1973, 0.25, 0.125], ["O", "4a", 0, 0, 0], ["S", "4b", 0, 0, 0.5]], "relaxed_in": "r²SCAN", "starting_structure": "a calculated one from the Alexandria database"}, "values": {"net_doping_per_cm3": [1e+18, 1e+19, 1e+20, 1e+21], "seebeck_coefficient_microvolt_per_K": {"300 K": [-220, -77, -24, null], "600 K": [-313, -141, -48, null], "900 K": [-314, -190, -71, null]}, "seebeck_coefficient_with_scattering_by_density_of_states_microvolt_per_K": {"300 K": [-166, -39, -5, null], "600 K": [-250, -84, -11, null], "900 K": [-274, -124, -20, null]}, "seebeck_coefficient_by_axis_microvolt_per_K": {"a": {"300 K": [-220, -78, -24, null], "600 K": [-314, -142, -48, null], "900 K": [-317, -191, -72, null]}, "c": {"300 K": [-219, -76, -23, null], "600 K": [-311, -139, -46, null], "900 K": [-309, -188, -69, null]}}, "conductivity_over_relaxation_time_1e18_per_ohm_m_s": {"300 K": [0.22, 1.9, 12, null], "600 K": [0.2, 1.8, 12, null], "900 K": [0.26, 1.7, 12, null]}, "conductivity_over_relaxation_time_by_axis_1e18_per_ohm_m_s": {"a": {"300 K": [0.22, 1.9, 12, null], "600 K": [0.19, 1.7, 12, null], "900 K": [0.25, 1.6, 12, null]}, "c": {"300 K": [0.24, 2.0, 12, null], "600 K": [0.21, 1.9, 12, null], "900 K": [0.27, 1.7, 12, null]}}, "undoped_seebeck_coefficient_microvolt_per_K": {"600 K": -453, "900 K": -300}, "undoped_seebeck_coefficient_with_scattering_by_density_of_states_microvolt_per_K": {"600 K": -515, "900 K": -323}, "undoped_seebeck_coefficient_by_axis_microvolt_per_K": {"a": {"600 K": -466, "900 K": -306}, "c": {"600 K": -430, "900 K": -290}}, "undoped_conductivity_over_relaxation_time_1e18_per_ohm_m_s": {"600 K": 0.0094, "900 K": 0.15}, "undoped_conductivity_over_relaxation_time_by_axis_1e18_per_ohm_m_s": {"a": {"600 K": 0.009, "900 K": 0.15}, "c": {"600 K": 0.01, "900 K": 0.16}}, "undoped_carriers_of_each_sign_per_cm3": {"600 K": 4.3e+16, "900 K": 7.9e+17}, "fermi_level_above_the_conduction_band_bottom_eV": {"300 K": [0.01, 0.13, 0.46, null], "600 K": [-0.05, 0.11, 0.46, null], "900 K": [-0.11, 0.07, 0.44, null]}, "conductivity_mass_in_electron_masses": {"300 K": [0.13, 0.15, 0.23, null], "600 K": [0.14, 0.16, 0.23, null], "900 K": [0.16, 0.17, 0.24, null]}, "seebeck_mass_in_electron_masses": {"300 K": [0.11, 0.12, 0.17, null], "600 K": [0.12, 0.13, 0.17, null], "900 K": [0.13, 0.14, 0.18, null]}, "highest_power_factor_over_relaxation_time_1e10_W_per_m_K2_s": {"300 K": 1.3, "600 K": 3.6, "900 K": 6.6}, "doping_at_that_power_factor_per_cm3": {"300 K": 4e+18, "600 K": 1e+19, "900 K": 3e+19}, "seebeck_coefficient_at_that_power_factor_microvolt_per_K": {"300 K": -130, "600 K": -132, "900 K": -128}, "gap_of_these_bands_eV": 0.65}, "ground_state": {"method": "r²SCAN", "program": "dft", "energy_above_hull_meV_per_atom": 72, "magnetic_order": "none"}, "notes_on_the_results": {"notes": ["The undoped crystal's own electrons and holes change the coefficient by 10 μV/K or more up to 10¹⁸ per cm³ at 900 K, and the second set's often at heavier doping and lower temperature too. Those values hang on the gap, and on giving electrons and holes the same relaxation time. r²SCAN usually makes a gap too narrow. HSE06 gives these bands a gap of 1.33 eV.", "The bands have a gap of 0.65 eV, against a gap of 0.65 eV without spin–orbit coupling.", "Within 0.3 eV of their bottom, the conduction bands have minima at Γ (one valley).", "The undoped values hang on the gap, and the coefficient above all on the assumption that electrons and holes have the same relaxation time. At 600 K they hold only for a perfect crystal, since a real one's defects can outnumber so few carriers. At 300 K the gap is too wide for the sums to give them.", "A null Seebeck coefficient at one doping is where the Fermi level would lie over 0.5 eV beyond the gap, which wasn't calculated."]}, "run_times": {"this_property": ["r²SCAN+SOC single point with band energies, 2 runs (8 atoms, 147 k-points): 9 s (bands at 30 k-points) and 14 s (bands at 15 k-points) on 16 vCPUs.", "r²SCAN+SOC single point with band energies, 2 runs (8 atoms, 147 k-points): 49 s (bands at 28 k-points) and 93 s (bands at 74 k-points) on 4 vCPUs (Intel Xeon).", "BoltzTraP2, band interpolation and Boltzmann transport (8 atoms, 14 bands, 123 irreducible k-points): 12 s on 4 vCPUs (AMD EPYC).", "BoltzTraP2, band interpolation and search for valleys (8 atoms, 14 bands, 123 irreducible k-points): 9 s on 4 vCPUs (AMD EPYC).", "Together these used 17 vCPU-minutes."]}}